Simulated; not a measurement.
{"formula": "La2NiPt3Ge4", "space_group": "P-4m2", "property": "electric field gradients and quadrupole couplings", "method": {"name": "r²SCAN", "program": "our DFT code", "known_error": "In our tests on 74 crystals, 83 quadrupole couplings of various elements lay typically 10% from the measured ones, and within 25% four times in five, though small ones can be far off."}, "notes": ["The gradients are for atoms at rest. Vzz is the tensor's principal value of largest size. A coupling is the size of eQVzz/h, for the isotope's tabulated quadrupole moment Q (Stone, IAEA, INDC(NDS)-0833, 2021). A site's number counts its element's sites in the structure's order. The gradients are calculated with harder PAW data than usual, which can change the gradients at elements other than Pt by about a tenth.", "Spin–orbit coupling is left out, which can move the gradients at and beside Pt. In our tests it moved some heavy elements' by next to nothing, and Bi's in Bi₂Se₃ by over half.", "The gradient at Ni is less sure than the known error says. In our repeats of gradients over 0.3 × 10²¹ V/m² that passed our other checks, our DFT code's and VASP's sizes differed by over a quarter at 17 of 48 sites of Ni and 12 of 44 of Ir, against 4% of all others."], "caution": "Some of these results are doubtful; see the notes after them.", "values": {"sites": {"La": {"Vzz_1e21_V_per_m2": 4.05, "asymmetry": 0.39, "isotope": "139La", "quadrupole_coupling_size_MHz": 20.2, "highest_NQR_line_MHz": 4.26}, "Ni": {"Vzz_1e21_V_per_m2": 0.55, "asymmetry": 0.0, "isotope": "61Ni", "quadrupole_coupling_size_MHz": 2.17, "highest_NQR_line_MHz": 1.08}, "Ge1": {"Vzz_1e21_V_per_m2": -7.53, "asymmetry": 0.0, "isotope": "73Ge", "quadrupole_coupling_size_MHz": 35.7, "highest_NQR_line_MHz": 5.94}, "Ge2": {"Vzz_1e21_V_per_m2": -7.81, "asymmetry": 0.0, "isotope": "73Ge", "quadrupole_coupling_size_MHz": 37.0, "highest_NQR_line_MHz": 6.17}, "Ge3": {"Vzz_1e21_V_per_m2": 0.93, "asymmetry": 0.13, "isotope": "73Ge", "quadrupole_coupling_size_MHz": 4.39, "highest_NQR_line_MHz": 0.73}}}, "structure": {"cell": {"a": 4.361, "c": 9.992}, "sites": [["La", "2g", 0, 0.5, 0.2496], ["Ni", "1a", 0, 0, 0], ["Pt", "1b", 0.5, 0.5, 0], ["Pt", "2g", 0, 0.5, 0.6252], ["Ge", "1c", 0.5, 0.5, 0.5], ["Ge", "1d", 0, 0, 0.5], ["Ge", "2g", 0, 0.5, 0.8775]], "relaxed_in": "r²SCAN", "starting_structure": "a calculated one from the Alexandria database"}, "ground_state": {"method": "r²SCAN", "program": "our DFT code", "energy_above_hull_meV_per_atom": 9, "magnetic_order": "none"}, "notes_on_the_results": {"notes": ["At Pt2, a coarser mesh of k-points changes the gradient by 25%.", "By Löwdin's projections, Pt1's d orbitals hold 8.98 electrons, and dxy + dx²−y² − (dxz + dyz)/2 − dz² is −0.03, with z along the axis of Vzz; Pt2's d orbitals hold 8.92 electrons, and dxy + dx²−y² − (dxz + dyz)/2 − dz² is +0.03, with z along the axis of Vzz. These counts move charge from anions to cations, so they compare only between sites with like neighbours, and to about 0.03 electron. A positive imbalance makes Vzz more positive, but uneven p orbitals, which aren't counted, often outweigh it.", "The gradient at Pt1 and Pt2 is what is left of large parts that cancel. In our repeats of gradients over 0.3 × 10²¹ V/m² that passed our other checks, our DFT code's and VASP's sizes differed by over a quarter at 3 of 36 sites of Pd and 12 of 55 of Pt.", "At La, Ni, Ge1, Ge2 and Ge3, a coarser mesh of k-points may change the gradient by up to a quarter, or by 0.04 × 10²¹ V/m² where it is small."]}, "run_times": {"this_property": ["Our DFT code, r²SCAN single point with electric field gradients (10 atoms, 2,028 k-points, 800 eV cutoff): 97 s on 16 vCPUs (AMD EPYC).", "Our DFT code, r²SCAN single point with electric field gradients (10 atoms, 968 k-points, 800 eV cutoff): 3.5 min on 4 vCPUs (AMD EPYC).", "Our DFT code, r²SCAN single point (10 atoms, 486 k-points): 60 s on 4 vCPUs (AMD EPYC).", "Together these used 44 vCPU-minutes."]}}